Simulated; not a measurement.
{"material": "amorphous SiO₂/largely crystalline HfO₂ with an oxide layer of 75% Ce and 25% Eu", "family": "dipole layers between amorphous silica and largely crystalline hafnia", "design": {"dopant": "Eu", "codopant": "Ce", "share": 75}, "added_cations_1e14_per_cm2": {"Ce": 5.44, "Eu": 1.81}, "method": "Learned potentials made this structure. NEP89 quenched the two films, and PET-MAD relaxed them, and then, with every mass set to 25 u, melted the middle of the stack at 5000 K, held it at 3200 K for 4.5 ps, cooled it to 1400 K in 9 ps and then to 100 K, and relaxed it. r²SCAN in VASP at 420 eV (PAW, Γ point, dipole correction) then relaxed it for up to 12 steps, towards 0.12 eV/Å. Atoms tagged 0 stayed where the potentials put them, and those tagged 2 moved as one body. A threshold shift is the vacuum step of a blank, which is the same stack with a layer of HfO₂, less this stack's. The learned potential is poor for open 4f shells, so it melted Y in place of Eu, and only the DFT relaxation tells the two apart. There Eu is trivalent, with its 4f electrons held in the core, so their levels are left out of the gap. Our DFT code has no PAW file of Eu, Gd or Yb with 4f in the core, so VASP calculated these cells. The undoped ones are our DFT code's.", "check_against_measurements": "This method missed its check: for six elements, differences between mean shifts were 0.32 V off, where 0.25 was allowed and predicting no change gives 0.44. That supports a large change's direction, and not its size. The other quantities are unchecked. No measured shift was compared for Ce. No measured shift was compared for Eu.", "limits": "There is no silicon channel, gate metal or fixed charge, and the layer was put at the interface by hand. The potentials have no explicit long-range electrostatics. PET-MAD's energies favour large dipoles more than r²SCAN's do, so it probably exaggerates differences between layers. The slab's free faces can set its gap. The melt's height is fixed by an assumed volume for each oxide, which the added thickness mostly repeats.", "note": "This is one small glass. Its step scatters from glass to glass by 0.6 to 1.2 V, depending on the layer, so only the mean of many is a prediction. A state's shares are of its weight inside VASP's PAW spheres, and another division would give other shares.", "zero_of_the_shifts": "The blank only adds HfO₂ to HfO₂, which should shift nothing, yet its vacuum step lies 0.26 ± 0.05 V from that of the stack with no layer, for an unknown cause. So the zero of these shifts is unsure by about that much, and those from the blank were mostly more negative than the measured ones.", "threshold_shift_of_all_cells_V": {"mean": -0.483, "standard_error": 0.062, "cells": 123, "mean_from_the_stack_with_no_layer": -0.203}, "r2SCAN": {"vacuum_step_hafnia_less_silica_eV": -0.356, "slab_gap_eV": 0.623, "highest_filled_state_shares": {"O": 0.93, "Si": 0.0, "Hf": 0.06, "Eu": 0.0, "Ce": 0.0}, "lowest_empty_state_shares": {"O": 0.02, "Si": 0.0, "Hf": 0.0, "Eu": 0.0, "Ce": 0.98}, "threshold_shift_V": -1.435, "largest_force_left_eV_per_angstrom": 0.073, "dopants": {"Ce": {"effective_coordination_number": 4.97, "oxygen_bond_angstrom": 2.243, "share_of_its_oxygens_on_Si": 0.36, "share_of_its_oxygens_on_Hf": 0.6}, "Eu": {"effective_coordination_number": 5.26, "oxygen_bond_angstrom": 2.322, "share_of_its_oxygens_on_Si": 0.36, "share_of_its_oxygens_on_Hf": 0.73}}, "Si_O_Si_bridges": 42, "oxygens_on_one_Si": 12, "O_O_bonds": 0}, "structure_from_the_learned_potentials": {"cell_angstrom": [10.5, 10.5, 30.0], "elements": "O O Si O Si O Si O O O O Si O Si O O Si O O O O O O Si O O O O Si O O O Si Si Si O O Si O O Si O Si O O Si Si O O Si O Si Si O Si Si O O O O O O O O O O O Si O O Si Si Hf O O Hf O Hf Hf O O O O O O Hf O Hf O O O O O Hf Hf O Hf Hf O O Hf Hf O O Hf Hf Hf O O Hf O Hf O O O O O O Hf Hf O O O Hf O Hf O O O O O O O O O O O O Hf O O O Hf Hf Eu O O Ce O O O O O O Ce O O O O Eu O Ce Ce Ce O Ce O", "tags": "11100011000100101010111111001111011110100100110001010000101110011011010122222211221222221121222212211121121121211122221212121121112111112112112111111111111111111111111", "positions_angstrom": [[7.246, 3.479, 10.782], [2.929, 5.649, 10.406], [1.43, 6.055, 11.025], [10.055, 2.446, 9.287], [4.059, 4.326, 6.337], [10.076, 6.903, 8.128], [1.933, 9.456, 12.403], [6.856, 1.536, 12.394], [9.13, 8.247, 6.25], [6.52, 6.773, 8.092], [8.006, 0.011, 6.182], [4.626, 9.148, 10.96], [5.602, 4.932, 6.271], [1.937, 6.441, 6.029], [1.154, 7.371, 10.088], [5.473, 0.71, 6.919], [8.787, 6.77, 14.533], [7.048, 4.171, 8.324], [6.131, 7.088, 12.368], [9.766, 10.467, 8.035], [9.09, 0.378, 10.515], [5.377, 8.056, 10.028], [4.321, 10.277, 9.858], [4.11, 1.32, 9.561], [5.446, 2.14, 9.133], [8.614, 6.741, 12.906], [3.003, 5.303, 5.491], [2.064, 6.485, 7.654], [5.954, 0.454, 13.186], [10.228, 6.065, 14.768], [2.256, 0.548, 12.367], [1.352, 3.782, 15.362], [3.913, 1.186, 6.763], [7.626, 7.638, 11.974], [6.211, 3.508, 9.547], [4.526, 1.203, 13.486], [0.345, 4.915, 10.53], [9.46, 9.825, 6.545], [4.89, 4.385, 10.027], [7.665, 1.368, 8.376], [1.809, 9.397, 6.286], [7.865, 7.602, 10.313], [6.841, 5.403, 7.268], [6.835, 9.361, 8.295], [5.554, 9.77, 12.136], [0.604, 3.316, 10.212], [6.793, 7.977, 9.15], [0.389, 10.054, 5.761], [3.007, 0.001, 6.054], [3.333, 1.759, 12.516], [3.948, 2.685, 6.044], [3.34, 4.443, 9.405], [1.074, 7.456, 8.489], [0.328, 6.162, 5.724], [9.141, 1.09, 9.051], [9.542, 6.713, 6.602], [1.795, 6.196, 12.576], [3.537, 4.511, 7.817], [2.868, 3.129, 13.205], [0.96, 5.259, 17.206], [2.105, 3.378, 9.532], [3.166, 1.264, 8.209], [1.465, 8.93, 7.849], [0.576, 2.572, 11.622], [3.195, 8.686, 11.628], [2.218, 7.992, 5.524], [6.665, 0.034, 14.568], [7.171, 3.133, 12.375], [8.254, 5.712, 6.488], [8.248, 9.147, 12.298], [6.946, 0.243, 7.425], [9.506, 10.125, 11.895], [9.8, 8.787, 24.072], [2.796, 2.29, 22.503], [8.045, 4.694, 24.499], [8.049, 0.879, 22.983], [9.794, 2.292, 22.5], [4.547, 0.879, 22.987], [4.458, 5.085, 19.005], [9.66, 6.622, 18.701], [2.796, 7.537, 22.487], [1.048, 9.931, 24.504], [1.774, 1.283, 14.892], [8.051, 9.936, 24.504], [9.798, 5.01, 22.684], [6.298, 8.788, 24.076], [6.296, 10.264, 22.694], [1.05, 6.125, 22.967], [8.118, 1.006, 20.859], [6.45, 6.054, 18.648], [4.544, 9.935, 24.509], [9.759, 1.706, 18.434], [9.803, 7.538, 22.484], [2.798, 3.543, 24.085], [6.297, 3.546, 24.08], [8.046, 2.25, 24.456], [0.12, 3.332, 17.141], [9.796, 3.544, 24.082], [9.799, 10.264, 22.688], [0.773, 6.564, 20.816], [6.23, 7.436, 20.406], [9.591, 2.34, 20.332], [4.549, 2.248, 24.46], [5.47, 8.839, 17.073], [9.608, 7.802, 20.36], [1.048, 0.878, 22.982], [0.689, 0.244, 18.478], [7.807, 3.414, 20.051], [1.048, 7.489, 24.442], [8.327, 5.09, 19.083], [1.048, 4.688, 24.5], [3.773, 8.53, 18.152], [0.03, 9.327, 19.612], [4.043, 4.155, 17.162], [6.298, 5.011, 22.679], [8.051, 7.495, 24.438], [6.293, 2.29, 22.5], [2.8, 5.008, 22.686], [1.275, 5.687, 19.128], [8.049, 6.128, 22.965], [3.795, 5.696, 14.49], [4.549, 4.692, 24.5], [8.084, 6.238, 20.87], [2.798, 8.786, 24.074], [4.982, 3.344, 19.822], [5.952, 0.406, 16.657], [1.044, 2.245, 24.457], [10.304, 4.104, 19.403], [8.629, 4.208, 17.282], [9.544, 2.339, 15.604], [6.3, 7.541, 22.486], [7.814, 10.157, 16.968], [4.804, 6.037, 20.799], [4.569, 1.003, 20.881], [1.757, 2.203, 17.759], [7.592, 5.963, 15.314], [4.551, 7.494, 24.438], [7.79, 8.422, 19.506], [6.337, 1.87, 20.232], [2.798, 10.262, 22.691], [2.596, 8.059, 16.386], [3.925, 0.473, 16.181], [4.548, 6.127, 22.965], [2.214, 9.962, 15.698], [7.537, 8.064, 17.294], [3.09, 6.655, 18.652], [5.986, 4.01, 13.097], [7.526, 3.758, 15.407], [2.606, 4.297, 19.702], [0.394, 10.107, 16.576], [0.443, 9.328, 11.745], [9.7, 0.579, 13.204], [0.965, 1.343, 20.556], [6.031, 2.411, 15.919], [0.394, 2.564, 13.706], [5.971, 1.115, 18.483], [8.478, 3.418, 13.296], [4.877, 8.647, 19.772], [8.776, 8.216, 15.286], [9.025, 10.417, 15.241], [1.908, 8.968, 13.953], [1.751, 6.252, 15.189], [3.375, 2.746, 15.817], [3.008, 2.181, 20.024], [3.773, 2.022, 10.977], [4.462, 5.591, 12.613], [2.607, 10.116, 18.4]]}, "structure_after_r2SCAN": {"cell_angstrom": [10.5, 10.5, 30.0], "elements": "O O Si O Si O Si O O O O Si O Si O O Si O O O O O O Si O O O O Si O O O Si Si Si O O Si O O Si O Si O O Si Si O O Si O Si Si O Si Si O O O O O O O O O O O Si O O Si Si Hf O O Hf O Hf Hf O O O O O O Hf O Hf O O O O O Hf Hf O Hf Hf O O Hf Hf O O Hf Hf Hf O O Hf O Hf O O O O O O Hf Hf O O O Hf O Hf O O O O O O O O O O O O Hf O O O Hf Hf Eu O O Ce O O O O O O Ce O O O O Eu O Ce Ce Ce O Ce O", "tags": "11100011000100101010111111001111011110100100110001010000101110011011010122222211221222221121222212211121121121211122221212121121112111112112112111111111111111111111111", "positions_angstrom": [[7.251, 3.428, 10.745], [2.923, 5.607, 10.431], [1.417, 6.021, 11.031], [10.055, 2.446, 9.287], [4.059, 4.326, 6.337], [10.076, 6.903, 8.128], [1.888, 9.397, 12.3], [6.784, 1.471, 12.347], [9.13, 8.247, 6.25], [6.52, 6.773, 8.092], [8.006, 0.011, 6.182], [4.581, 9.1, 10.902], [5.602, 4.932, 6.271], [1.937, 6.441, 6.029], [1.164, 7.332, 10.084], [5.473, 0.71, 6.919], [8.797, 6.465, 14.401], [7.048, 4.171, 8.324], [6.166, 7.057, 12.361], [9.766, 10.467, 8.035], [9.014, 0.343, 10.484], [5.357, 8.008, 10.001], [4.308, 10.267, 9.839], [4.104, 1.312, 9.553], [5.436, 2.132, 9.117], [8.648, 6.601, 12.775], [3.003, 5.303, 5.491], [2.064, 6.485, 7.654], [5.865, 0.387, 13.117], [10.143, 5.586, 14.594], [2.25, 0.47, 12.202], [1.327, 3.583, 15.391], [3.913, 1.186, 6.763], [7.66, 7.59, 11.95], [6.206, 3.494, 9.523], [4.448, 1.147, 13.426], [0.33, 4.888, 10.538], [9.46, 9.825, 6.545], [4.896, 4.385, 10.01], [7.665, 1.368, 8.376], [1.809, 9.397, 6.286], [7.874, 7.617, 10.301], [6.841, 5.403, 7.268], [6.835, 9.361, 8.295], [5.516, 9.693, 12.081], [0.611, 3.301, 10.201], [6.793, 7.977, 9.15], [0.389, 10.054, 5.761], [3.007, 0.001, 6.054], [3.251, 1.709, 12.454], [3.948, 2.685, 6.044], [3.34, 4.432, 9.398], [1.074, 7.456, 8.489], [0.328, 6.162, 5.724], [9.141, 1.09, 9.051], [9.542, 6.713, 6.602], [1.762, 6.142, 12.587], [3.537, 4.511, 7.817], [2.77, 3.032, 13.225], [0.717, 5.089, 17.096], [2.093, 3.38, 9.492], [3.166, 1.264, 8.209], [1.465, 8.93, 7.849], [0.624, 2.531, 11.592], [3.16, 8.604, 11.559], [2.218, 7.992, 5.524], [6.561, -0.113, 14.473], [7.113, 3.063, 12.318], [8.254, 5.712, 6.488], [8.283, 9.085, 12.35], [6.946, 0.243, 7.425], [9.492, 10.093, 11.832], [9.56, 8.582, 23.877], [2.557, 2.084, 22.308], [7.806, 4.488, 24.303], [7.809, 0.674, 22.788], [9.555, 2.086, 22.305], [4.308, 0.674, 22.791], [4.263, 4.895, 18.834], [9.413, 6.422, 18.548], [2.557, 7.332, 22.291], [0.808, 9.726, 24.309], [1.658, 1.13, 14.796], [7.812, 9.73, 24.309], [9.559, 4.805, 22.489], [6.059, 8.583, 23.881], [6.057, 10.059, 22.499], [0.81, 5.92, 22.771], [7.888, 0.803, 20.675], [6.26, 5.822, 18.474], [4.305, 9.73, 24.314], [9.576, 1.497, 18.28], [9.564, 7.332, 22.289], [2.559, 3.338, 23.889], [6.058, 3.341, 23.884], [7.806, 2.045, 24.26], [-0.038, 3.114, 17.1], [9.557, 3.339, 23.887], [9.56, 10.059, 22.493], [0.534, 6.367, 20.649], [6.011, 7.242, 20.238], [9.358, 2.114, 20.182], [4.31, 2.042, 24.265], [5.301, 8.603, 16.909], [9.374, 7.61, 20.204], [0.809, 0.673, 22.787], [0.511, 0.037, 18.365], [7.597, 3.192, 19.888], [0.808, 7.284, 24.247], [8.117, 4.88, 18.977], [0.809, 4.482, 24.305], [3.601, 8.291, 17.975], [-0.155, 9.079, 19.423], [3.879, 4.064, 16.961], [6.058, 4.806, 22.483], [7.811, 7.29, 24.242], [6.054, 2.085, 22.304], [2.56, 4.803, 22.491], [1.07, 5.499, 19.005], [7.809, 5.923, 22.769], [3.773, 5.587, 14.404], [4.31, 4.487, 24.305], [7.852, 6.032, 20.693], [2.558, 8.581, 23.879], [4.767, 3.125, 19.569], [5.837, 0.126, 16.539], [0.804, 2.039, 24.262], [10.115, 3.891, 19.272], [8.462, 4.015, 17.182], [9.424, 2.221, 15.526], [6.06, 7.336, 22.29], [7.675, 9.86, 16.8], [4.595, 5.831, 20.602], [4.342, 0.823, 20.69], [1.586, 1.989, 17.751], [7.51, 5.769, 15.157], [4.312, 7.289, 24.242], [7.572, 8.222, 19.376], [6.113, 1.676, 20.072], [2.558, 10.057, 22.495], [2.434, 7.848, 16.179], [3.813, 0.294, 16.053], [4.309, 5.922, 22.77], [2.073, 9.83, 15.624], [7.426, 7.714, 17.122], [2.868, 6.442, 18.435], [5.91, 3.936, 13.01], [7.408, 3.552, 15.353], [2.419, 4.145, 19.553], [0.243, 9.958, 16.45], [0.404, 9.289, 11.618], [9.691, 0.582, 13.099], [0.727, 1.095, 20.404], [5.901, 2.188, 15.809], [0.269, 2.556, 13.672], [5.846, 0.884, 18.326], [8.416, 3.332, 13.238], [4.638, 8.43, 19.608], [8.873, 7.898, 15.176], [8.93, 10.136, 15.052], [1.808, 8.942, 13.84], [1.681, 5.971, 15.213], [3.335, 2.528, 15.647], [2.766, 2.03, 19.907], [3.76, 2.052, 10.952], [4.481, 5.606, 12.569], [2.396, 9.847, 18.106]]}, "run_times": ["melt and quench of 2 cells with the learned potential PET-MAD, 64 runs (167 atoms): 2,068 to 5,262 s each on 4 vCPUs (AMD EPYC, Intel Xeon).", "r²SCAN relaxation in VASP, 128 runs (167 atoms): 1,281 to 13,931 s each on 16 vCPUs (AMD EPYC, Intel Xeon).", "HSE06 single point in VASP, 4 runs (167 atoms): 1,666 to 3,541 s each on 16 vCPUs (AMD EPYC, Intel Xeon)."]}